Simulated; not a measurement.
{"formula": "MnVO(PO4)", "space_group": "P-1", "property": "refractive index and optical absorption", "method": {"name": "r²SCAN+U by independent particles, moved to HSE06's gap, without excitons, local fields, phonons or spin–orbit coupling", "program": "dft", "known_error": "We have no test on magnets, and in our tests on 54 other crystals with direct gaps over 1.2 eV, it missed the refractive index measured below the gap by 3% on average."}, "notes": ["In a magnet one shift for all transitions is crude, and those within an ion's own shell, which colour many such crystals, are missing.", "The onsets share the error of HSE06's gap. In our tests on 44 magnetic insulators of 3d metals, HSE06 missed the measured gap, mostly an edge of absorption, by 0.7 eV on average, and was usually too wide.", "The remaining notes are on the crystal's structure and ground state.", "In our tests on oxides, the gap in r²SCAN with a U missed measured ones by 0.5 eV on average, and was about as often too wide as too narrow.", "r²SCAN+U can choose the wrong magnetic order, or give one to a crystal that really has none."], "structure": {"cell": {"a": 5.065, "b": 6.433, "c": 6.524, "alpha": 109.55, "beta": 107.04, "gamma": 98.56}, "sites": [["Mn", "2i", 0.1196, 0.244, 0.0317], ["V", "2i", 0.3375, 0.8666, 0.7401], ["P", "2i", 0.3371, 0.3147, 0.61], ["O", "2i", 0.0919, 0.288, 0.3881], ["O", "2i", 0.2255, 0.1664, 0.7262], ["O", "2i", 0.2743, 0.9603, 0.045], ["O", "2i", 0.4093, 0.7583, 0.4464], ["O", "2i", 0.4407, 0.5699, 0.7826]], "relaxed_in": "r²SCAN+U (U = 1.7 eV on Mn and 1 eV on V)", "starting_structure": "a calculated one from the Open Quantum Materials Database"}, "values": {"refractive_index_at_long_wavelengths": 1.85, "electronic_permittivity": 3.41, "refractive_index_at_589_nm": 1.89, "refractive_index_at_589_nm_by_polarisation": {"at 20° from b": 1.82, "at 37° from c": 1.89, "nearly perpendicular to the bc plane": 1.94}, "birefringence_at_long_wavelengths": 0.102, "birefringence_at_589_nm": 0.12, "abbe_number": 27, "onset_of_direct_absorption_at_1_per_μm_eV": 3.15, "onset_above_band_gap_eV": 0.05, "onset_of_direct_absorption_at_10_per_μm_eV": 3.97, "direct_absorption_at_589_nm_per_μm": 0, "efficiency_of_an_ideal_solar_cell_0.5_μm_thick_by_direct_absorption_percent": 1.7}, "ground_state": {"method": "r²SCAN+U", "program": "dft", "energy_above_hull_meV_per_atom": 49, "magnetic_order": "antiferromagnetic"}, "notes_on_the_results": {"notes": ["Every transition is moved up by 1.55 eV, which makes the least direct gap 3.15 eV, as in HSE06. The band gap in HSE06 is 3.10 eV, and without phonons nothing is absorbed between the two.", "The transition across r²SCAN+U's least direct gap is weak: its Kane energy 2|p|²/m is 0.02 eV, as a mean over polarisations. That is summed over the 2 transitions within about 0.03 eV of the lowest. No transition at that point up to 3.0 eV higher has a mean Kane energy of 1 eV.", "Some polarisation reaches 1 per μm at 3.15 eV, and each has done so by 3.30 eV. But they don't all reach it at once until 4.17 eV.", "Up to 10 eV, the mean ε₂, smoothed by 0.1 eV, has peaks of 1.1 at 4.0 eV, 0.82 at 4.7 eV, 2.2 at 6.1 eV and 3.3 at 9.3 eV.", "Sunlight (AM1.5G) offers 1.3 mA/cm² above the band gap of 3.10 eV, of which a film 500 nm thick on a mirror, with no reflection at its front, absorbs 0.7 by direct transitions. With only the radiative loss of a perfect absorber with that gap, a film's efficiency would be 1.7%."]}, "run_times": {"this_property": ["HSE06 single point with band energies (32 atoms, 18 k-points, bands at 7 k-points, spin-polarised): 2.9 min on 16 vCPUs (AMD EPYC).", "r²SCAN+U single point with independent-particle optics, 2 runs (32 atoms, 120 k-points, spin-polarised): 3.2 min (1 k-point for the optics, 84 empty bands) and 36 min (125 empty bands, k·p interpolation between the k-points) on 16 vCPUs (AMD EPYC).", "Together these used 11 vCPU-hours."]}}